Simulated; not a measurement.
{"material": "amorphous SiO₂/largely crystalline HfO₂ with an oxide layer of 75% Li and 25% Ba", "family": "dipole layers between amorphous silica and largely crystalline hafnia", "design": {"dopant": "Li", "codopant": "Ba", "share": 25}, "added_cations_1e14_per_cm2": {"Ba": 1.81, "Li": 5.44}, "method": "Learned potentials made this structure. NEP89 quenched the two films, and PET-MAD relaxed them, and then, with every mass set to 25 u, melted the middle of the stack at 5000 K, held it at 3200 K for 4.5 ps, cooled it to 1400 K in 9 ps and then to 100 K, and relaxed it. r²SCAN at 500 eV (PAW, Γ point, dipole correction) then relaxed it for up to 12 steps, towards 0.12 eV/Å. Atoms tagged 0 stayed where the potentials put them, and those tagged 2 moved as one body. The undoped stacks' and crystalline oxides' values were calculated beforehand in the DFT code, with the same PAW files. A threshold shift is the vacuum step of a blank, which is the same stack with a layer of HfO₂, less this stack's.", "check_against_measurements": "This method missed its check: for six elements, differences between mean shifts were 0.32 V off, where 0.25 was allowed and predicting no change gives 0.44. That supports a large change's direction, and not its size. The other quantities are unchecked. No measured shift was compared for Ba. No measured shift was compared for Li.", "limits": "There is no silicon channel, gate metal or fixed charge, and the layer was put at the interface by hand. The potentials have no explicit long-range electrostatics. PET-MAD's energies favour large dipoles more than r²SCAN's do, so it probably exaggerates differences between layers. The slab's free faces can set its gap. The melt's height is fixed by an assumed volume for each oxide, which the added thickness mostly repeats.", "note": "This is one small glass. Its step scatters from glass to glass by 0.6 to 1.2 V, depending on the layer, so only the mean of many is a prediction. A state's shares are as the DFT code divides it among the atoms, and another division would give other shares.", "zero_of_the_shifts": "The blank only adds HfO₂ to HfO₂, which should shift nothing, yet its vacuum step lies 0.26 ± 0.05 V from that of the stack with no layer, for an unknown cause. So the zero of these shifts is unsure by about that much, and those from the blank were mostly more negative than the measured ones.", "threshold_shift_of_all_cells_V": {"mean": -1.077, "standard_error": 0.077, "cells": 126, "mean_from_the_stack_with_no_layer": -0.805}, "r2SCAN": {"vacuum_step_hafnia_less_silica_eV": -0.117, "slab_gap_eV": 4.182, "highest_filled_state_shares": {"O": 0.95, "Si": 0.0, "Hf": 0.04, "Li": 0.0, "Ba": 0.0}, "lowest_empty_state_shares": {"O": 0.49, "Si": 0.04, "Hf": 0.45, "Li": 0.01, "Ba": 0.01}, "threshold_shift_V": -1.173, "largest_force_left_eV_per_angstrom": 0.081, "dopants": {"Ba": {"effective_coordination_number": 5.53, "oxygen_bond_angstrom": 2.741, "share_of_its_oxygens_on_Si": 0.33, "share_of_its_oxygens_on_Hf": 1.0}, "Li": {"effective_coordination_number": 2.86, "oxygen_bond_angstrom": 1.944, "share_of_its_oxygens_on_Si": 0.41, "share_of_its_oxygens_on_Hf": 0.82}}, "Si_O_Si_bridges": 41, "oxygens_on_one_Si": 13, "O_O_bonds": 0}, "structure_from_the_learned_potentials": {"cell_angstrom": [10.5, 10.5, 28.0], "elements": "O Si O Si O O O Si Si Si Si O O O O O O O Si O O O O O O O O Si Si O O O Si Si Si Si O O O O O Si O Si Si O O Si O O O Si Si Si O O Si O O O O O O O O O O Si Si O O Si O O O Hf Hf O O O O Hf Hf O O Hf O O O Hf Hf O Hf O O O O O O Hf Hf Hf O Hf Hf O O O O O O O O O Hf Hf Hf O O O O Hf Hf O O O Hf O O Hf O Hf Hf O Hf O O O O Hf O O O O Li O O O Ba Li Ba Li Li Li O Li O", "tags": "0001110010001000011100110010001011000011000011100001111111001111101111101221112211222212211111211122221112111111111222212222221111212121221222221111111111111", "positions_angstrom": [[5.39, 8.342, 5.806], [2.246, 3.444, 5.89], [2.34, 6.485, 7.874], [10.257, 5.904, 15.182], [8.964, 5.257, 10.623], [5.399, 1.976, 11.222], [1.194, 2.421, 5.173], [0.856, 8.887, 6.389], [6.958, 1.607, 11.005], [4.861, 2.137, 6.505], [2.404, 6.354, 6.245], [0.125, 1.775, 7.498], [9.028, 9.754, 10.788], [1.341, 10.381, 5.951], [5.27, 7.155, 8.122], [6.27, 3.005, 6.517], [5.158, 4.375, 8.365], [3.018, 5.736, 12.917], [2.139, 1.038, 10.919], [2.936, 1.986, 11.949], [3.773, 2.955, 5.598], [7.704, 4.504, 8.4], [7.501, 8.494, 12.687], [7.652, 3.039, 10.687], [3.962, 6.274, 5.876], [1.108, 8.76, 7.986], [2.541, 7.842, 10.101], [6.443, 4.4, 7.369], [5.823, 9.786, 6.42], [7.312, 9.922, 5.831], [7.086, 0.602, 9.75], [1.628, 7.661, 5.65], [7.58, 4.583, 10.091], [4.435, 1.834, 12.531], [0.986, 2.712, 8.478], [5.941, 8.342, 8.978], [6.418, 5.698, 6.377], [5.719, 9.681, 8.049], [3.134, 10.34, 10.463], [8.752, 6.476, 15.066], [4.353, 1.982, 8.056], [0.433, 1.247, 5.994], [5.031, 0.62, 5.946], [8.786, 10.09, 6.384], [8.327, 9.778, 12.319], [5.057, 8.457, 10.365], [3.297, 8.646, 12.499], [1.553, 7.498, 8.888], [9.752, 8.802, 6.121], [9.444, 0.815, 5.532], [1.853, 4.984, 5.555], [1.533, 5.033, 12.934], [10.499, 5.159, 10.168], [3.538, 8.842, 10.925], [0.795, 0.544, 11.646], [1.814, 3.748, 13.848], [0.16, 0.703, 13.134], [3.318, 3.956, 10.07], [0.121, 3.906, 9.125], [8.699, 10.322, 7.999], [7.499, 8.37, 9.333], [6.394, 5.484, 10.648], [9.576, 10.006, 13.356], [0.35, 6.595, 9.486], [1.722, 1.788, 9.548], [2.088, 3.343, 7.489], [0.913, 4.866, 11.464], [8.147, 9.906, 9.453], [4.024, 3.354, 8.856], [7.557, 0.796, 12.292], [4.814, 3.04, 13.579], [5.295, 6.881, 6.52], [5.446, 8.471, 14.732], [7.798, 0.576, 22.823], [7.47, 9.326, 21.01], [4.135, 4.743, 14.316], [2.716, 3.641, 17.842], [1.18, 7.643, 19.113], [10.239, 0.581, 22.772], [4.941, 9.332, 20.814], [1.041, 0.565, 19.12], [3.886, 9.451, 14.373], [1.108, 4.076, 21.299], [2.547, 4.074, 22.825], [4.988, 7.58, 22.772], [8.944, 5.826, 22.399], [3.808, 2.041, 18.208], [7.798, 4.076, 22.827], [2.221, 2.326, 21.011], [10.108, 1.973, 18.203], [7.329, 9.242, 18.376], [6.419, 0.483, 19.085], [0.666, 2.512, 15.071], [9.649, 1.745, 16.24], [2.548, 0.575, 22.825], [0.56, 6.52, 16.456], [8.87, 8.048, 18.723], [9.012, 0.136, 18.246], [7.47, 2.327, 21.012], [3.692, 5.825, 22.4], [3.693, 9.324, 22.399], [6.358, 4.077, 21.3], [6.412, 6.277, 16.98], [5.282, 6.004, 18.55], [6.459, 2.356, 18.314], [2.22, 9.326, 21.01], [1.533, 2.175, 16.949], [6.11, 7.724, 19.199], [5.858, 5.632, 14.415], [0.95, 3.787, 18.888], [3.363, 5.872, 18.008], [1.308, 0.704, 14.275], [4.686, 0.48, 13.307], [8.392, 2.956, 18.401], [2.721, 0.358, 17.518], [1.107, 0.576, 21.299], [8.944, 2.326, 22.4], [10.239, 4.081, 22.769], [10.193, 2.333, 20.815], [2.761, 7.925, 15.257], [7.799, 7.576, 22.824], [1.108, 7.576, 21.297], [8.943, 9.326, 22.399], [2.548, 7.574, 22.823], [10.192, 9.335, 20.813], [10.191, 5.835, 20.814], [6.878, 7.277, 15.312], [1.087, 9.431, 17.044], [3.629, 0.358, 15.823], [2.19, 7.621, 17.137], [2.22, 5.824, 21.01], [10.471, 9.237, 18.726], [6.357, 7.576, 21.299], [3.478, 9.048, 17.939], [6.357, 0.575, 21.298], [5.987, 4.207, 19.076], [7.47, 5.825, 21.013], [10.239, 7.581, 22.77], [3.454, 4.056, 16.037], [3.693, 2.325, 22.401], [4.943, 2.332, 20.816], [4.988, 4.08, 22.772], [4.989, 0.577, 22.771], [4.941, 5.834, 20.815], [4.541, 5.412, 10.479], [0.602, 6.123, 13.768], [10.111, 4.302, 15.466], [6.279, 2.334, 16.429], [7.728, 3.282, 14.561], [2.169, 7.418, 13.525], [9.296, 5.556, 18.398], [4.7, 1.879, 15.559], [6.948, 7.124, 11.577], [8.921, 10.421, 16.108], [9.93, 2.135, 13.446], [3.665, 8.848, 19.657], [7.45, 8.98, 16.46]]}, "structure_after_r2SCAN": {"cell_angstrom": [10.5, 10.5, 28.0], "elements": "O Si O Si O O O Si Si Si Si O O O O O O O Si O O O O O O O O Si Si O O O Si Si Si Si O O O O O Si O Si Si O O Si O O O Si Si Si O O Si O O O O O O O O O O Si Si O O Si O O O Hf Hf O O O O Hf Hf O O Hf O O O Hf Hf O Hf O O O O O O Hf Hf Hf O Hf Hf O O O O O O O O O Hf Hf Hf O O O O Hf Hf O O O Hf O O Hf O Hf Hf O Hf O O O O Hf O O O O Li O O O Ba Li Ba Li Li Li O Li O", "tags": "0001110010001000011100110010001011000011000011100001111111001111101111101221112211222212211111211122221112111111111222212222221111212121221222221111111111111", "positions_angstrom": [[5.39, 8.342, 5.806], [2.246, 3.444, 5.89], [2.34, 6.485, 7.874], [10.594, 6.149, 14.933], [8.987, 5.277, 10.617], [5.466, 2.098, 10.964], [1.194, 2.421, 5.173], [0.856, 8.887, 6.389], [7.027, 1.62, 10.919], [4.861, 2.137, 6.505], [2.404, 6.354, 6.245], [0.125, 1.775, 7.498], [9.035, 9.698, 10.793], [1.341, 10.381, 5.951], [5.27, 7.155, 8.122], [6.27, 3.005, 6.517], [5.158, 4.375, 8.365], [3.328, 5.9, 12.492], [2.241, 1.011, 10.832], [3.016, 1.969, 11.871], [3.773, 2.955, 5.598], [7.704, 4.504, 8.4], [7.665, 8.523, 12.842], [7.81, 3.006, 10.633], [3.962, 6.274, 5.876], [1.108, 8.76, 7.986], [2.536, 7.884, 10.093], [6.443, 4.4, 7.369], [5.823, 9.786, 6.42], [7.312, 9.922, 5.831], [7.117, 0.557, 9.724], [1.628, 7.661, 5.65], [7.617, 4.562, 10.089], [4.567, 1.963, 12.34], [0.986, 2.712, 8.478], [5.941, 8.342, 8.978], [6.418, 5.698, 6.377], [5.719, 9.681, 8.049], [3.252, 10.386, 10.254], [9.115, 6.769, 14.832], [4.353, 1.982, 8.056], [0.433, 1.247, 5.994], [5.031, 0.62, 5.946], [8.786, 10.09, 6.384], [8.406, 9.842, 12.332], [5.09, 8.455, 10.359], [3.382, 8.86, 12.405], [1.553, 7.498, 8.888], [9.752, 8.802, 6.121], [9.444, 0.815, 5.532], [1.853, 4.984, 5.555], [1.836, 5.231, 12.706], [10.515, 5.178, 10.136], [3.579, 8.908, 10.83], [0.951, 0.378, 11.555], [2.203, 4.006, 13.676], [0.328, 0.766, 13.006], [3.36, 3.933, 10.114], [0.121, 3.906, 9.125], [8.699, 10.322, 7.999], [7.51, 8.348, 9.282], [6.397, 5.355, 10.727], [9.656, 10.174, 13.338], [0.327, 6.618, 9.451], [1.722, 1.802, 9.539], [2.088, 3.343, 7.489], [1.006, 4.919, 11.373], [8.168, 9.857, 9.442], [4.147, 3.306, 8.967], [7.6, 0.823, 12.23], [5.013, 3.218, 13.3], [5.295, 6.881, 6.52], [5.624, 8.774, 14.68], [8.182, 0.935, 22.483], [7.854, 9.685, 20.669], [4.501, 5.015, 13.965], [3.071, 3.998, 17.506], [1.52, 7.987, 18.803], [10.623, 0.94, 22.432], [5.326, 9.691, 20.473], [1.415, 0.928, 18.782], [4.069, 9.717, 14.226], [1.492, 4.435, 20.958], [2.931, 4.434, 22.484], [5.373, 7.94, 22.431], [9.328, 6.185, 22.058], [4.148, 2.403, 17.885], [8.182, 4.435, 22.487], [2.605, 2.685, 20.67], [10.477, 2.351, 17.918], [7.69, 9.604, 18.034], [6.78, 0.836, 18.752], [0.963, 2.722, 14.771], [9.963, 2.06, 15.957], [2.932, 0.934, 22.484], [0.916, 6.705, 16.223], [9.219, 8.402, 18.38], [9.367, 0.496, 17.954], [7.854, 2.686, 20.671], [4.077, 6.184, 22.059], [4.078, 9.684, 22.058], [6.742, 4.436, 20.959], [6.7, 6.576, 16.545], [5.659, 6.356, 18.169], [6.828, 2.72, 18.022], [2.604, 9.685, 20.67], [1.889, 2.552, 16.602], [6.496, 8.062, 18.828], [6.202, 5.988, 13.846], [1.301, 4.129, 18.555], [3.702, 6.203, 17.71], [1.483, 0.8, 14.131], [4.935, 0.595, 13.024], [8.758, 3.311, 18.085], [3.05, 0.668, 17.259], [1.491, 0.935, 20.959], [9.328, 2.686, 22.06], [10.623, 4.44, 22.428], [10.577, 2.692, 20.474], [3.006, 8.123, 15.017], [8.183, 7.935, 22.484], [1.492, 7.935, 20.956], [9.328, 9.685, 22.059], [2.932, 7.934, 22.482], [10.576, 9.694, 20.472], [10.576, 6.194, 20.473], [7.238, 7.7, 14.934], [1.444, 9.747, 16.746], [3.889, 0.752, 15.53], [2.515, 7.879, 16.908], [2.604, 6.184, 20.67], [10.806, 9.592, 18.404], [6.742, 7.935, 20.958], [3.834, 9.367, 17.618], [6.741, 0.934, 20.958], [6.395, 4.591, 18.734], [7.855, 6.184, 20.672], [10.623, 7.94, 22.429], [3.992, 4.408, 15.748], [4.077, 2.684, 22.06], [5.327, 2.691, 20.476], [5.372, 4.439, 22.431], [5.373, 0.937, 22.43], [5.326, 6.194, 20.474], [4.476, 5.407, 10.693], [0.976, 6.376, 13.536], [10.424, 4.536, 15.104], [6.636, 2.673, 16.142], [8.058, 3.566, 14.269], [2.383, 7.646, 13.357], [9.586, 5.906, 18.117], [4.953, 2.314, 15.422], [6.848, 6.818, 12.031], [9.28, 10.747, 15.796], [10.22, 2.276, 13.135], [4.065, 9.157, 19.336], [7.843, 9.326, 16.11]]}, "run_times": ["melt and quench of 2 cells with the learned potential PET-MAD, 64 runs (157 atoms): 1,957 to 4,808 s each on 4 vCPUs (AMD EPYC, Intel Xeon).", "r²SCAN relaxation, 126 runs (157 atoms): 85 to 944 s each on 16 vCPUs (AMD EPYC, Intel Xeon).", "HSE06 single point, 4 runs (157 atoms): 383 to 562 s each on 16 vCPUs (AMD EPYC)."]}